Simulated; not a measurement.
{"formula": "CaMgAg", "space_group": "Cmcm", "property": "relaxed structure and formation energy", "method": {"name": "r²SCAN", "program": "dft", "known_error": "On alloys and other crystals with few anions or none in our tests, it missed measured formation enthalpies by 0.05 eV per atom and volumes by 1.5% on average. Its competing phases and elements may have used any of our builds. Put on one zero, their energies agreed within 0.13 meV per atom in nine of ten, but about one magnetic run in fifty ended in another state."}, "notes": ["The hull is built from a list of measured and predicted phases of these elements, in the same method. Most of those were relaxed by a learned potential and then loosely by DFT, which in a few left the potential's cell as it was.", "In our tests the cohesive energies of 22 transition metals missed by 0.4 eV per atom on average, and a compound carries its elements' errors in proportion.", "The states at the Fermi level are averaged over about 0.1 eV.", "The formation energy is relative to fcc Ca, hcp Mg and fcc Ag."], "structure": {"cell": {"a": 4.52, "b": 10.906, "c": 6.073}, "sites": [["Ca", "4c", 0, 0.2942, 0.25], ["Mg", "4a", 0, 0, 0], ["Ag", "4c", 0, 0.584, 0.25]], "relaxed_in": "r²SCAN", "before_relaxation": {"source": "a calculated one from the Open Quantum Materials Database", "space_group": "Pnma", "cell": {"a": 6.263, "b": 4.963, "c": 9.403}, "sites": [["Ca", "4c", 0.1934, 0.25, 0.0685], ["Mg", "4c", 0.0318, 0.25, 0.7156], ["Ag", "4c", 0.1934, 0.25, 0.3896]]}}, "values": {"formation_energy_eV_per_atom": -0.253, "energy_above_hull_meV_per_atom": 14, "cohesive_energy_eV_per_atom": 2.47, "band_gap_eV": 0.0, "states_at_fermi_level_per_eV_per_atom": 0.51, "unenhanced_sommerfeld_coefficient_mJ_per_K2_per_mol_of_atoms": 1.21, "density_g_per_cm3": 3.82, "volume_Å3_per_atom": 24.95, "magnetic_order": "none", "dimensions_of_bonding": 3, "is_polar": false, "nearest_neighbours_Å": {"Mg–Ag": 2.87, "Ca–Ag": 3.16}, "neighbours": {"Ca": "5 Ag (1 at 3.16, 2 at 3.22 and 2 at 3.31 Å), 6 Mg (4 at 3.53 and 2 at 3.55 Å) and 4 Ca at 3.91 Å", "Mg": "4 Ag at 2.87 Å, 2 Mg at 3.04 Å and 6 Ca (4 at 3.53 and 2 at 3.55 Å)", "Ag": "4 Mg at 2.87 Å and 5 Ca (1 at 3.16, 2 at 3.22 and 2 at 3.31 Å)"}, "shortest_distances_of_other_pairs_Å": {"Ag–Ag": 3.55}, "lowest_mixture_of_other_formulas": [{"formula": "Ca2Mg3Ag2", "space_group": "C2/m", "share_of_atoms": 0.778, "formation_energy_eV_per_atom": -0.233, "structure_is_from": "Alexandria"}, {"formula": "CaAg", "space_group": "Cmcm", "share_of_atoms": 0.222, "formation_energy_eV_per_atom": -0.306, "structure_is_from": "the Materials Project"}], "energy_above_that_mixture_meV_per_atom": -4}, "notes_on_the_results": {"notes": ["DFT reaches this structure both by itself and after a learned potential has taken the relaxation's first steps. No distortion of lower symmetry was looked for, except any that an order of spins or orbitals brings, so the crystal may be unstable against one.", "The crystal's relaxation began in space group Pnma with 12 atoms in the primitive cell, and ended within 0.03 Å of the higher symmetry of space group Cmcm.", "The crystal lies 14 meV per atom above another structure of this formula, one from OQMD in space group Pnma. That structure has a formation energy of −0.267 eV per atom and 24.8 Å³ per atom, and is listed with 12 atoms in its primitive cell. On its own mesh of k-points, that structure's gap is zero in r²SCAN.", "No lower state came from starting with parallel or opposed spins."]}, "run_times": {"relaxation_and_ground_state": ["The learned potential PET-MAD, first guess at the structure, which DFT may not use (12 atoms): 23 s on 4 vCPUs (Intel Xeon).", "r²SCAN single point, 20 runs: from 9 s (6 atoms, 240 k-points, light settings) to 65 s (12 atoms, 120 k-points, spin-polarised, light settings) on 4 vCPUs (Intel Xeon), summing to 8.3 min.", "r²SCAN single point, 5 runs (spin-polarised, light settings): from 14 s (12 atoms, 120 k-points) to 47 s (24 atoms, 60 k-points) on 16 vCPUs (Intel Xeon), summing to 2.2 min.", "r²SCAN relaxation, 5 runs: from 15 s (12 atoms, 126 k-points, 4 steps) to 29 s (12 atoms, 126 k-points, 9 steps) on 16 vCPUs (Intel Xeon), summing to 1.7 min.", "r²SCAN relaxation, 3 runs: from 18 s (6 atoms, 240 k-points, 4 steps) to 31 s (12 atoms, 48 k-points, 8 steps) on 4 vCPUs (Intel Xeon), summing to 76 s.", "r²SCAN single point with band energies (6 atoms, 320 k-points, bands at 261 k-points): 7 s on 16 vCPUs (Intel Xeon).", "Together these used 1.7 vCPU-hours."]}}